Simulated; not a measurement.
{"film": "amorphous InGaZnO₄ (cooled at 3 K/ps)", "defect": "one H in an oxygen vacancy", "series": "Single H atoms in oxygen vacancies in amorphous InGaZnO₄ (cooled at 3 K/ps), from site to site", "method": "Plane-wave PAW DFT in our DFT code, at the one k-point (¼, ¼, ¼) and at the film's own fixed lattice. r²SCAN found the structures, with the middle of a smooth cutoff at 330 eV in the searches and then at 540 eV. HSE06, DD-PBE0 and HISS are single points at those structures, at 510 eV. DD-PBE0 has 1/ε∞ = 0.275 of exact exchange, by the film's calculated ε∞, and HISS is a double range-separated hybrid. An even number of electrons was relaxed without spin, and then tested for a lower magnetic state in r²SCAN, but in the hybrids only at saddles with a narrow gap. \"HSE06, relaxed\" is no single point, but has each structure converged again in HSE06. At each charge DFT relaxed starting structures about the site, and for a full shell that stayed there a learned potential proposed more. The lowest form at the site was taken, which needn't be the lowest in the cell. Where hops were searched, it then settled, step by step, into any lower minimum that it reaches with its electrons kept, either over less than 0.2 eV or, if that minimum is no hop away, by a way no higher than its lowest hop. Values are for the settled form unless they say otherwise. Only forms with the H on metal were searched, and a hydroxyl beside trapped electrons may lie lower. Further electrons count as the defect's if a metal within 4.2 Å of the H has a good share of them, so their trap may be a new bond beside it. Some starts at −1 moved metals or an O by 1 to 3 Å to make room for one, and how fast such a form arises is unknown. The learned potential followed up only the first round of those starts, and only where that gave a new or lower form. A formation energy has the Fermi level at the conduction edge, counts O from ½O₂ and H from ½H₂ at rest, and has Kumagai and Oba's correction for a charge's images. A level (q/q′) is the Fermi level at which those charges tie. Levels are counted from the same method's conduction edge in the perfect cell, with its atoms at rest, so a negative one is in the gap and a positive one in the band. That edge is at Γ, from a 2×2×2 mesh. Electrons that spread over more than a quarter of the atoms are the band's, and give no value. Atoms' shares and charges, lengths and harmonic wavenumbers are r²SCAN's. A free energy adds the ideal gas and three modes for each atom that comes or goes, and no other change in the film's vibrations or edges. To see whether the glass itself had relaxed, each full shell's form was undone, with any missing O put back in the best of up to 25 holes. A form one hop away wasn't, and may include such a gain. It's the end of one of the lowest few hops, and others may end lower. In, Ga and Zn count as bonded to O within 2.65, 2.35 and 2.5 Å, and to H within 2.45, 2.2 and 2.25. A bond to O is broken or made if it passes that by 0.15 Å on both sides. Coordinates are in Å from the O, the vacant site, the H or the middle of two H.", "film's_making": "The film is modelled by 8 cubic, periodic and stoichiometric cells of 168 atoms, with no surface and no hydrogen of their own. A learned potential cooled each from a melt, at 3 K/ps from 1,900 to 700 K, at no pressure. r²SCAN relaxed the cells to zero pressure, though a cube keeps a shear stress of about 1 GPa, and aged them: it put a vacancy (neutral, and +2) or a proton at each O, or a hydride beside each metal atom, relaxed, undid that and relaxed again, and kept any form that was over 0.04 eV lower with no O–O or metal–metal bond. A wider search can still find lower ones. A sputtered or ALD film isn't made so, and its structure may differ.", "known_errors": "At 34 sites r²SCAN's search was repeated with twice the effort and another seed. Of their 60 forms, 49 kept their energy within 0.05 eV. Seven came out lower, by up to 0.4 eV (about 30% of r²SCAN's gap), and four higher, by up to 0.75. Forms in five compositions were relaxed again in cells eight times as large, in r²SCAN at the lower cutoff and with no new search. Some bare vacancies then gave their electrons to the band, and fell by 0.4 to 1.5 eV (30% of r²SCAN's gap or more), so the small cell can hold forms that a film wouldn't. They were all three neutral ones whose filled level lay within 0.3 eV of the conduction edge, three of 13 from there to 0.7, and seven of nine at +1 within 0.6, but none of 13 deeper forms. With electrons kept at the defect, 39 levels moved by 0.05 eV (root mean square; 4% of that gap), and 81 formation energies by 0.06, but 20 others, in which more than five atoms move over 0.5 Å, by 0.18 (15%). At the same structures, 16 r²SCAN levels differed in VASP by 0.04 eV, and 40 formation energies by 0.07 (root mean squares; 3 and 5% of the gap). From each method's conduction edge, 29 levels lay on average 0.57 eV higher in r²SCAN than in the RPA with G₀W₀'s edge, and 0.40 higher in HSE06 (19 and 14% of G₀W₀'s gap). DD-PBE0's and HISS's differed from the RPA's by 2 and 5% of it (root mean squares), though their gaps are 17% wider. Those tests were made before starts that rearrange the film were added at −1. With about twice the starts, that form's energy then stayed within 0.05 eV at 11 of 16 sites, fell at two, by up to 0.7 eV (about half of r²SCAN's gap), and rose at three, by up to 0.5. In cells eight times as large, 20 forms with two electrons trapped beside one H were relaxed again too. Five of the nine whose filled level lay over r²SCAN's conduction edge or within 0.3 eV of it gave them to the band, but none of 11 deeper ones. With their electrons kept, their levels moved by 0.05 eV (root mean square; 3% of r²SCAN's gap). ", "lab_check": "We found no measured thermodynamic level or formation energy of this defect in an amorphous film, so those and their trends with composition are unchecked. In crystalline ZnO, r²SCAN makes H on an O site a shallow donor, as is observed. Five of hydrogen's harmonic wavenumbers in crystalline ZnO and In₂O₃ were 5.3% from measured ones in r²SCAN (root mean square, with the stretches' anharmonicity taken out), which just misses our bar of 5%. This defect's two were 8% low and 5% high. HSE06's gap of amorphous InGaZnO₄ is 21% under measured ones, and DD-PBE0's and HISS's are 8 to 9% over.", "cell": {"atoms": "In24 Ga24 Zn24 O96", "side_Å": 12.95, "film's_density_g/cm³": 5.88}, "site": "cell 2, site 154 (InGa2), an O that was chosen at random, apart from its cell's others", "that_O_in_the_perfect_film": {"its_metals_(and_how_many_O_each_has)": "Ga at 1.84 Å (4 O), Ga at 1.86 Å (4 O), In at 2.20 Å (6 O)", "Bader_charge_e": -1.32, "electron's_potential_energy_over_the_mean_at_O_eV": -0.48, "atoms_within_3.5_Å_xyz": "O 0.00 0.00 0.00; Ga -0.69 1.07 -1.33; Ga -0.27 -1.81 -0.34; In 1.49 0.55 1.53; O -2.52 0.90 -1.11; O 1.37 -1.53 2.08; O -1.58 -1.96 -1.60; O -0.06 0.47 -2.96; O 1.36 -2.62 -0.73; In -2.92 0.51 0.95; O 1.48 2.62 0.90; O 3.18 0.15 0.42; O -0.55 2.93 -1.24; O -0.90 -2.96 1.01; O -2.03 -0.45 2.53; O 0.29 1.05 3.21"}, "cell's_gap_eV": {"r²SCAN": 1.56, "HSE06": 2.73, "DD-PBE0": 3.67, "HISS": 3.66, "HSE06, relaxed": 2.78}, "calculated_static_permittivity_in_the_correction": 12.8, "charges": [{"charge": "+1", "starting_structures": "28", "hydrogen_is": "H on metal", "hydrogen": [{"nearest_O_Å": 2.481, "its_metals": "Ga at 1.61 Å (4 O), In at 2.03 Å (5 O)", "Bader_charge_e": -0.46}], "from_the_chosen_site_Å": 0.67, "film's_change": {"furthest_move": "Zn by 1.55 Å", "move_over_0.5_Å": "5 Zn, 13 O, 1 In and 3 Ga", "bonds_broken": "4 In–O, 2 Ga–O and 4 Zn–O", "bonds_made": "5 In–O, 5 Ga–O and 4 Zn–O"}, "atoms_within_3.5_Å_xyz": "H 0.00 0.00 0.00; Ga -1.05 0.12 -1.21; In 1.41 0.26 1.43; O -1.17 -1.98 -0.93; Ga 0.09 -2.50 0.31; O 0.84 -1.69 1.86; O -1.00 2.21 -1.13; O 1.31 2.24 0.85; O -0.47 -0.03 -2.97; O -2.88 0.31 -1.01; O 3.04 -0.44 0.36; O 1.77 1.53 -2.07; Ga -0.06 3.25 0.11; O -0.35 0.86 3.18; O -2.13 -1.27 2.27; Ga 1.44 0.08 -3.11; In -3.31 -0.14 1.04", "H's_wavenumbers_cm⁻¹": [1829, 820, 449], "formation_energy_eV": {"r²SCAN": 3.74, "HSE06": 3.85, "DD-PBE0": 4.28, "HISS": 4.48, "HSE06, relaxed": 3.88}, "of_which_the_images'_correction_in_r²SCAN_eV": 0.11, "a_lower_form_one_hop_away": {"hop": "from H on metal to a hydroxyl", "barrier_in_r²SCAN_eV": 1.27, "formation_energy_eV": {"r²SCAN": 3.55, "HSE06": 3.59, "DD-PBE0": 4.05, "HISS": 4.43, "HSE06, relaxed": 3.63}}, "to_add_for_a_free_energy_eV": {"note": "Those two gases can't be in equilibrium together. In H₂, water sets a far lower potential for O, which wasn't calculated."}}, {"charge": "0", "starting_structures": "11, of which 10 gave electrons to the conduction band", "hydrogen_is": "H on metal", "hydrogen": [{"nearest_O_Å": 2.642, "its_metals": "Ga at 1.68 Å (3 O), Ga at 1.98 Å (3 O)", "Bader_charge_e": -0.48}], "trapped_electrons": {"of_the_highest_filled_level": "Ga with 3 O has 36% (and gains 0.49 e)"}, "from_the_chosen_site_Å": 0.4, "film's_change": {"furthest_move": "Ga by 3.06 Å", "move_over_0.5_Å": "2 Ga, 6 O, 3 Zn and 3 In", "bonds_broken": "4 In–O, 3 Ga–O and 6 Zn–O", "bonds_made": "4 In–O, 5 Ga–O and 6 Zn–O"}, "trapped_electrons'_Kohn–Sham_level_eV": {"r²SCAN": 0.05, "HSE06": -0.35, "DD-PBE0": -1.17, "HISS": -0.85, "HSE06, relaxed": -0.58}, "formation_energy_eV": {"r²SCAN": 7.64, "HSE06": 7.72, "DD-PBE0": 7.8, "HISS": 8.39, "HSE06, relaxed": 7.7}}, {"charge": "−1", "starting_structures": "110, of which 50 gave electrons to the conduction band, 8 went to another place or bonding and 1 trapped their charge elsewhere in the film", "hydrogen_is": "H on metal", "hydrogen": [{"nearest_O_Å": 2.248, "its_metals": "Ga at 1.55 Å (3 O), Ga at 2.13 Å (4 O)", "Bader_charge_e": -0.45}], "trapped_electrons": {"of_the_highest_filled_level": "In with 5 O has 22% (and gains 0.69 e), Ga with 4 O has 12% (and gains 0.34 e)", "closest_of_those_metals": "In–Ga at 2.87 Å, against 3.30 in the perfect film"}, "from_the_chosen_site_Å": 0.48, "film's_change": {"furthest_move": "O by 1.58 Å", "move_over_0.5_Å": "1 O", "bonds_broken": "1 In–O and 1 Zn–O", "bonds_made": "1 Ga–O"}, "atoms_within_3.5_Å_xyz": "H 0.00 0.00 0.00; Ga -0.20 -1.49 -0.36; Ga -0.47 1.75 -1.11; O 0.47 2.15 0.46; In 1.74 1.00 1.70; O -2.23 1.22 -0.97; O 1.50 -2.24 -0.67; O -1.48 -1.77 -1.61; O 1.53 -1.07 2.16; O 0.11 0.93 -2.71; O -0.78 -2.56 1.08; O -1.87 0.00 2.56; In -2.84 1.01 1.04; O 3.28 0.66 0.39", "H's_wavenumbers_cm⁻¹": [2024, 763, 543], "trapped_electrons'_Kohn–Sham_level_eV": {"r²SCAN": -0.07, "HSE06": -0.56, "DD-PBE0": -1.36, "HISS": -0.95, "HSE06, relaxed": -0.73}, "formation_energy_eV": {"r²SCAN": 5.6, "HSE06": 5.3, "DD-PBE0": 4.99, "HISS": 5.55, "HSE06, relaxed": 5.25}, "of_which_the_images'_correction_in_r²SCAN_eV": 0.09, "to_add_for_a_free_energy_eV": {"for its H, against 0.05 bar of H₂": {"100 °C": 0.32}, "note": "Those two gases can't be in equilibrium together. In H₂, water sets a far lower potential for O, which wasn't calculated."}}], "level_(+1/−1)_from_the_conduction_edge_eV": {"r²SCAN": 0.93, "HSE06": 0.72, "DD-PBE0": 0.35, "HISS": 0.54, "HSE06, relaxed": 0.68}, "that_level_with_the_lower_forms_one_hop_away_eV": {"r²SCAN": 1.02, "HSE06": 0.85, "DD-PBE0": 0.47, "HISS": 0.56, "HSE06, relaxed": 0.81}, "stable_charge_at_the_conduction_edge,_before_any_hop": {"r²SCAN": "+1", "HSE06": "+1", "DD-PBE0": "+1", "HISS": "+1", "HSE06, relaxed": "+1"}, "those_methods_agree_on_it": true, "formation_energy_of_this_site's_vacancy_with_no_H,_before_any_settling_elsewhere,_by_charge_eV": {"+2": {"r²SCAN": 5.63, "HSE06": 6.05, "DD-PBE0": 6.94, "HISS": 7.39, "HSE06, relaxed": 6.1}, "0": {"r²SCAN": 4.4, "HSE06": 4.22, "DD-PBE0": 4.27, "HISS": 4.63, "HSE06, relaxed": 4.22}}, "energy_of_filling_it_from_H₂,_for_each_H,_with_electrons_at_the_conduction_edge_eV": {"from charge 0 to +1": {"r²SCAN": -0.66, "HSE06": -0.37, "DD-PBE0": 0.01, "HISS": -0.16, "HSE06, relaxed": -0.34}, "from charge +2 to +1": {"r²SCAN": -1.89, "HSE06": -2.2, "DD-PBE0": -2.66, "HISS": -2.91, "HSE06, relaxed": -2.22}}, "notes": ["At charge +1, the film doesn't go back once the defect is undone, but in r²SCAN stays 0.46 eV over where it began.", "At charge 0, in r²SCAN, HSE06 and relaxed HSE06, the highest filled level lies over the conduction edge or within 0.6 eV of it, so in a larger cell the band may take its electrons.", "At charge 0, the form given is a separate and much higher structure, and not the lowest charge's form with one electron fewer, so no level is taken from it.", "At charge −1, in r²SCAN, the highest filled level lies over the conduction edge or within 0.3 eV of it, so in a larger cell the band may take its electrons.", "At charge −1, a start in which the vacancy or its H went to another place or bonding lay 0.5 eV lower in the search."], "note_on_the_runs": "A run of rough relaxations has up to four, with the time of all and the steps of the longest.", "run_times": ["rough r²SCAN relaxations of a search, in our DFT code, 20 runs (168 atoms): 53 to 715 s each on 8 vCPUs (AMD EPYC).", "relaxations with a learned potential, and not DFT, 2 runs (168 atoms): 5 to 7 s each on one shared H100.", "rough r²SCAN relaxations of a search, in our DFT code, 44 runs (168 atoms): 98 to 1,888 s each on 4 vCPUs (AMD EPYC, AMD EPYC 9755, Intel Xeon).", "r²SCAN relaxation and single point, in our DFT code, 6 runs (168 atoms): 177 to 767 s each on 8 vCPUs (AMD EPYC, AMD EPYC 9755).", "single points in HSE06, DD-PBE0, HISS, with the search for lower states, in our DFT code, 3 runs (168 atoms): 41 to 98 s each on one H100.", "HSE06 relaxation and single point, in our DFT code, 3 runs (168 atoms): 26 to 49 s each on one H100.", "single points in HSE06, DD-PBE0, HISS, with the search for lower states, in our DFT code, 2 runs (168 atoms): 37 to 59 s each on one H200.", "HSE06 relaxation and single point, in our DFT code, 2 runs (168 atoms): 23 to 25 s each on one H200.", "r²SCAN force constants by finite differences, in our DFT code, 3 runs (168 atoms): 233 to 386 s each on 8 vCPUs (AMD EPYC, AMD EPYC 9755).", "the molecule O₂ in each method, in our DFT code (2 atoms): 256 s on 8 vCPUs (AMD EPYC).", "the molecule H₂ in each method, in our DFT code (2 atoms): 149 s on 8 vCPUs (AMD EPYC).", "single points in r²SCAN, HSE06, DD-PBE0, HISS, with the search for lower states, in our DFT code (168 atoms): 119 s on one H200.", "single points in HSE06, with the search for lower states, in our DFT code (168 atoms): 41 s on one H200."]}